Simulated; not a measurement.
{"formula": "C2H4N8O6", "space_group": "P-1", "property": "effective masses", "method": {"name": "r²SCAN+rVV10 without spin–orbit coupling or phonons, as the bare bands' conductivity masses, averaged over each edge's carriers at 300 K", "program": "The DFT code and BoltzTraP2 26.3.1"}, "notes": ["A carrier's mass is the harmonic mean over directions.", "The distance to the next band is the least at one k-point, among the states within 0.1 eV of the edge.", "A density-of-states mass gives the effective density of states at 300 K, and can lie under the conductivity mass where a band isn't parabolic.", "Values are capped at 50 mₑ. A heavier mass is only rough, and the interpolation's noise can make it far too light.", "Coordinates of k are in the reciprocal axes of the conventional cell.", "The remaining notes are on the crystal's structure and ground state.", "In a crystal of molecules, the gap in r²SCAN+rVV10 was typically 35 to 45% narrower than by G₀W₀ in our tests."], "structure": {"cell": {"a": 6.906, "b": 7.288, "c": 8.984, "alpha": 103.6, "beta": 92.27, "gamma": 109.36}, "sites": [["C", "2i", 0.0272, 0.0447, 0.2178], ["C", "2i", 0.1861, 0.2223, 0.3211], ["H", "2i", 0.2363, 0.7371, 0.0878], ["H", "2i", 0.2479, 0.544, 0.9475], ["H", "2i", 0.2558, 0.7655, 0.9109], ["H", "2i", 0.4612, 0.7545, 0.0153], ["O", "2i", 0.0551, 0.8025, 0.4992], ["O", "2i", 0.122, 0.4658, 0.2233], ["O", "2i", 0.208, 0.4779, 0.5442], ["O", "2i", 0.4078, 0.1857, 0.5077], ["O", "2i", 0.4358, 0.4642, 0.2239], ["O", "2i", 0.461, 0.1113, 0.2675], ["N", "2i", 0.032, 0.8581, 0.1917], ["N", "2i", 0.103, 0.3079, 0.4716], ["N", "2i", 0.1487, 0.9524, 0.8467], ["N", "2i", 0.1479, 0.2571, 0.8919], ["N", "2i", 0.2585, 0.4031, 0.2491], ["N", "2i", 0.2553, 0.1442, 0.9152], ["N", "2i", 0.3012, 0.6996, 0.9895], ["N", "2i", 0.3713, 0.1687, 0.3715]], "relaxed_in": "r²SCAN+rVV10", "starting_structure": "a measured one from the Crystallography Open Database"}, "values": {"electron_mass_mₑ": 20, "electron_masses_by_direction_mₑ": {"at 6° from the normal to the bc plane": 9.0, "at 12° from b": 34, "at 6° from c": "over 50"}, "electron_density_of_states_mass_mₑ": 13, "effective_density_of_conduction_states_at_300_K_per_cm3": 1.2e+21, "conduction_bottom_at": "zone-boundary point k = (0.5, 0, 0)", "distance_to_the_next_conduction_band_eV": 0.04, "hole_mass_mₑ": 12, "hole_masses_by_direction_mₑ": {"at 2° from [110]": 4.9, "at 13° from [011]": 26, "at 13° from [1−11]": "over 50"}, "hole_density_of_states_mass_mₑ": 12, "effective_density_of_valence_states_at_300_K_per_cm3": 1.1e+21, "valence_top_at": "zone-boundary point k = (0.5, −0.5, 0)", "distance_to_the_next_valence_band_eV": 0.03}, "ground_state": {"method": "r²SCAN+rVV10", "program": "dft", "energy_above_hull_meV_per_atom": 665, "magnetic_order": "none"}, "notes_on_the_results": {"notes": ["Electrons, whose edge lies at the zone-boundary point k = (0.5, 0, 0): 8.97 mₑ at 6° from the normal to the bc plane, 34.3 at 12° from b and 88 at 6° from c, with a harmonic mean of 19.7. Their density-of-states mass, with all bands and valleys, is 13.0 mₑ. At the edge's own wavevector, the next band lies 0.19 eV higher. Among the states within 0.1 eV of the edge, that vertical distance falls to about 0.04 eV.", "Holes, whose edge lies at the zone-boundary point k = (0.5, −0.5, 0): 4.88 mₑ at 2° from [110], 26.3 at 13° from [011] and 110 at 13° from [1−11], with a harmonic mean of 11.9. Their density-of-states mass, with all bands and valleys, is 12.3 mₑ. At the edge's own wavevector, the next band lies 0.12 eV lower. Among the states within 0.1 eV of the edge, that vertical distance falls to about 0.03 eV."], "on_the_method": {"known_error": "We have no test on crystals of molecules or on bands as narrow as its electrons' and holes', whose masses depend strongly on the functional, and whose real carriers often hop as small polarons."}}, "run_times": {"this_property": ["r²SCAN+rVV10 single point with band energies, 5 runs (40 atoms, 24 k-points): from 4 s (bands at 1 k-point) to 29 s (bands at 299 k-points) on 16 vCPUs (AMD EPYC), summing to 97 s.", "BoltzTraP2, band interpolation and Boltzmann transport (40 atoms, 13 bands, 330 irreducible k-points): 5 s on 4 vCPUs (Intel Xeon).", "Together these used 26 vCPU-minutes."]}}